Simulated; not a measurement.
{"material": "amorphous Si₅₀B₂₂Na₁₈Al₁₀ oxide", "nominal_atomic_percent": {"Al": 3.89, "B": 8.56, "Na": 7.0, "O": 61.09, "Si": 19.46}, "how_its_cells_were_made": "The learned potential PET-MAD-S 1.6 cooled 6 melts of about 103 atoms (starting temperature 4100 to 4500 K) at 110 to 120 K/ps, with its pressure corrected to DFT's, to 45% of their starting temperature, and then to 300 K in a few ps. VASP, in r²SCAN+rVV10 without spin, then relaxed each glass's atoms and volume at 0 K. Springs kept the hot anions from pairing. So fast a quench leaves more disorder than a real glass has, and the composition may really crystallise or unmix.", "cell": "Number 5 of 6. One cell's values scatter about the glass's.", "atoms_in_the_cell": {"Al": 4, "B": 9, "Na": 7, "O": 63, "Si": 20}, "structure": {"method": "A learned potential's quench, last relaxed in r²SCAN+rVV10 by our DFT code.", "cubic_cell_side_angstrom": 11.31, "positions_angstrom": {"Al": [[10.03, 0.48, 1.71], [4.6, 2.0, 4.65], [1.32, 9.84, 7.97], [6.2, 8.18, 1.73]], "B": [[1.06, 7.95, 5.91], [8.09, 3.92, 7.61], [7.28, 6.3, 5.22], [1.03, 10.4, 10.09], [4.72, 6.19, 3.42], [0.06, 3.67, 10.08], [8.63, 1.74, 0.68], [3.1, 8.51, 10.36], [7.05, 3.8, 5.24]], "Na": [[5.0, 5.45, 7.21], [7.48, 1.52, 3.83], [6.19, 1.83, 7.47], [5.56, 5.24, 0.59], [9.72, 7.54, 6.94], [9.48, 0.54, 9.14], [2.46, 11.15, 4.69]], "O": [[2.4, 4.0, 1.66], [8.74, 7.25, 9.33], [3.46, 9.17, 0.28], [9.35, 6.32, 0.41], [8.66, 1.6, 2.04], [7.82, 8.35, 2.22], [3.95, 1.38, 6.15], [5.18, 0.6, 3.75], [0.54, 6.03, 0.99], [2.92, 8.14, 2.75], [9.38, 8.89, 0.17], [0.18, 10.67, 9.06], [2.91, 4.17, 8.48], [7.87, 2.69, 0.01], [0.39, 6.86, 5.41], [3.63, 1.65, 8.76], [1.4, 4.8, 6.56], [4.17, 6.83, 4.55], [1.07, 8.56, 0.99], [5.47, 3.65, 8.65], [2.29, 11.03, 7.19], [5.98, 7.65, 0.06], [11.18, 7.46, 10.2], [8.52, 3.16, 8.69], [5.8, 9.69, 6.98], [6.17, 6.78, 8.92], [9.76, 10.24, 2.4], [10.29, 7.65, 2.42], [1.01, 11.03, 11.27], [6.82, 9.99, 4.56], [10.57, 4.54, 5.06], [2.01, 9.45, 9.63], [1.61, 2.24, 7.22], [0.31, 1.05, 2.1], [7.72, 3.32, 6.49], [0.58, 8.59, 7.0], [4.26, 4.94, 3.12], [8.11, 3.76, 4.19], [2.17, 8.45, 5.3], [1.7, 4.98, 3.96], [2.46, 7.19, 10.6], [9.87, 5.04, 2.66], [4.19, 8.39, 9.46], [4.23, 9.59, 4.53], [10.13, 3.83, 10.64], [1.12, 3.23, 10.82], [8.13, 9.26, 6.96], [6.73, 7.5, 5.57], [2.28, 10.61, 2.23], [7.63, 5.01, 10.3], [8.6, 6.25, 4.78], [6.52, 5.19, 5.39], [3.19, 2.71, 3.89], [6.73, 9.29, 9.43], [8.07, 5.33, 7.73], [2.64, 1.54, 0.85], [7.48, 0.24, 8.24], [5.6, 6.77, 2.6], [9.51, 0.91, 0.04], [5.46, 9.68, 2.24], [0.23, 3.94, 8.74], [6.01, 2.89, 4.96], [3.81, 3.43, 10.8]], "Si": [[10.37, 6.21, 1.68], [2.86, 4.11, 3.2], [2.9, 1.21, 7.35], [3.4, 8.22, 4.28], [4.07, 3.21, 9.18], [5.71, 8.1, 9.86], [7.61, 6.09, 9.09], [0.7, 5.26, 5.19], [2.49, 9.13, 1.55], [1.52, 3.76, 7.77], [1.55, 0.45, 1.3], [9.28, 8.83, 1.85], [8.56, 3.66, 10.24], [2.48, 3.07, 0.37], [6.87, 9.07, 5.9], [7.04, 10.08, 8.05], [9.62, 7.53, 10.66], [1.04, 7.25, 0.02], [9.26, 4.87, 4.15], [5.45, 10.33, 3.69]]}}, "density": {"method": "The volume that VASP's r²SCAN+rVV10 gave after the learned potential's quench.", "known_error": "It was 4% from the measured density (root mean square) in 45 oxide glasses and dense films.", "g_per_cm3": 2.22}, "thermal_conductivity": {"method": "Calculated by the harmonic theory of Allen and Feldman, in r²SCAN+rVV10 without spin, by our plane-wave PAW DFT code. That relaxed the cell's atoms again at its volume, to 0.003 eV/Å, and found its force constants by perturbation theory, at 500 eV and Γ. They were interpolated to 4×4×4 wavevectors, with the long-ranged forces of the Born charges. A mode's diffusivity sums its couplings to the others by the heat flux, and we gave that sum's delta function a Gaussian's standard deviation of 1.5 meV, which is four spacings of the lower half of the modes. The modes have Bose–Einstein statistics, and the structure is frozen at every temperature. Anharmonicity, the long free paths of sound waves, any electrons' heat and a film's interfaces are left out.", "known_error": "It usually reads low, and it failed its check on films. For about 55 bulk oxide glasses at room temperature, it gave a median 0.8 of the measured value, and 0.65 to 1.1 for eight in ten. About a quarter of those were measured as diffusivities, which we multiplied by our own heat capacities. For 19 oxide and nitride films the median was 0.8 too, but that range was 0.5 to 1.6, and it predicted the changes between one laboratory's films no better than assuming none. In–Zn and In–Ga–Zn oxides read 0.45 to 0.75, and no oxide of Hf or Zr could be checked. Other temperatures are nearly unchecked, and the cold values can be much lower still, as Si₃N₄'s was at 100 K.", "at_300_k_w_per_m_k": 0.708, "along_x_y_and_z_at_300_k_w_per_m_k": [0.666, 0.721, 0.736], "by_temperature_w_per_m_k": {"100 K": 0.38, "150 K": 0.507, "200 K": 0.595, "250 K": 0.659, "300 K": 0.708, "400 K": 0.776, "500 K": 0.82, "600 K": 0.849}}, "dielectric_response": {"method": "Perturbation theory in r²SCAN+rVV10 by our DFT code, on a shifted 2×2×2 mesh, with the ions' part from the harmonic modes at Γ. One soft mode can dominate that part in a cell.", "known_error": "These weren't themselves checked against measurements. In 356 oxide cells both constants were a median 2% above those of a method in VASP, whose static constant erred by about 25% against measured oxides. That one was 1.6 to 1.8 times too high for five of nine films with much La or Zr, and only 0.4 to 0.6 of the four highest measured constants, those of Nb₂O₅, SrTa₂O₆, LaLuO₃ and a bismuth borate.", "electronic_dielectric_constant": 2.17, "static_dielectric_constant": 4.95, "mean_born_charges_e": {"Al": 2.59, "B": 2.19, "Na": 1.11, "O": -1.56, "Si": 3.03}}, "run_times": ["r²SCAN+rVV10 relaxation, perturbation theory with a field and Allen–Feldman sums in our DFT code (103 atoms): 414 s on 16 vCPUs (AMD EPYC)."]}